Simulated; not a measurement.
{"formula": "Tl2VIBr5", "space_group": "Imm2", "property": "magnetic ground state among collinear orders", "method": {"name": "r²SCAN+U+rVV10 (U = 1 eV on V)", "program": "dft", "known_error": "On oxides and halides with a U in our tests, it told rightly whether a magnet has a net moment or is an antiferromagnet in 158 of 184, missed measured ordered moments by 0.3 μB on average, and gave an order to 10 of 11 that really have none. Its competing phases and elements may have used any of our builds. Put on one zero, their energies agreed within 0.13 meV per atom in nine of ten, but about one magnetic run in fifty ended in another state."}, "notes": ["The moments are spins alone, and a site's is that within a sphere whose radius is about 0.4 of its atom's shortest bond.", "A label such as Br2 counts that element's sites, in the structure's order.", "The values with spin–orbit coupling rest on a further run, with no atom moved and the spins started along c. All the others leave it out.", "In our tests on five chlorides and bromides, the gap in r²SCAN with a U was up to 1.5 eV too narrow.", "A U can give moments to a compound with one d electron that really has none, as it does the metal SrVO₃, and VO₂, whose ions really pair.", "With a U, an order of the d orbitals can distort a crystal far more than it really does."], "caution": "Some of these results are doubtful; see the notes after them.", "structure": {"cell": {"a": 7.151, "b": 7.158, "c": 10.757}, "sites": [["Tl", "2a", 0, 0, 0], ["Tl", "2a", 0, 0, 0.4796], ["V", "2b", 0, 0.5, 0.2359], ["I", "2b", 0, 0.5, 0.4906], ["Br", "2b", 0, 0.5, 0.0027], ["Br", "8e", 0.2421, 0.2564, 0.2414]], "relaxed_in": "r²SCAN+U+rVV10 (U = 1 eV on V)", "starting_structure": "a calculated one from the Alexandria database"}, "values": {"magnetic_order": "antiferromagnetic", "kind_of_order_is_decided_in_this_method": true, "net_moment_μB_per_formula_unit": 0.0, "site_moments_μB": {"V": [1.1, -1.1], "Br2": [0.03, -0.03]}, "with_spin_orbit": {"sizes_of_spin_moments_μB": {"V": 1.11}}, "without_it_on_the_same_k_points": {"sizes_of_spin_moments_μB": {"V": 1.1}}, "list_of_orders": [{"order": "the ground state's order (spins opposed in none of the V–V pairs at 7.15 Å and all at 7.38 Å)", "energy_meV_per_magnetic_atom": -1.2}, {"order": "spins opposed in all of the V–V pairs at 7.15 Å and half at 7.38 Å", "energy_meV_per_magnetic_atom": -0.9}, {"order": "spins opposed in half of the V–V pairs at 7.15 Å and half at 7.38 Å", "energy_meV_per_magnetic_atom": -0.8}, {"order": "parallel spins", "energy_meV_per_magnetic_atom": 0}]}, "ground_state": {"method": "r²SCAN+U+rVV10", "program": "dft", "energy_above_hull_meV_per_atom": 66}, "notes_on_the_results": {"notes": ["By their coarse meshes of k-points, the list's energies can be several meV off.", "The crystal's relaxation began in space group I4mm with 9 atoms in the primitive cell, and didn't keep that symmetry.", "Spins are parallel out to 7.15 Å, and opposed in all of the V–V pairs at 7.38 Å and in none at 10.12 Å. The spins form alternating (001) layers, 5.4 Å apart. With its spins parallel, the net moment is 1.00 μB per formula unit, which counts the spin outside the spheres too. The spins lie 7.2 Å or more apart and hardly couple, so they would be paramagnetic at all but the lowest temperatures.", "This is the lowest state found from six collinear starts. The list's distances and energies, per V, are from rougher runs with fewer k-points, on the structure relaxed from parallel spins. With the full k-points, and relaxed only where that promised a gain, this state lies 1.2 meV per V below parallel spins. Relaxing this order promised next to no gain, so its structure is the one to which the parallel start relaxed. The list leaves out the state without moments, which lies at +807.", "The electrons with a U may settle in several states, and this is the lowest that a search found in this cell. The orbitals with a U have less symmetry than the starting structure, and the atoms were free to follow. A run that starts from free atoms' orbitals, with high parallel spins, ends instead in a metal. That lies 23 meV per atom above the lowest state that a search of the orbitals finds, with both on a starting guess that a learned potential had relaxed and DFT hadn't."]}}